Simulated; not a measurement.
{"formula": "Cu2HgSnS4", "space_group": "I-42m", "property": "band gap", "method": {"name": "HSE06, without phonons or spin–orbit coupling, but for the values that name the coupling", "program": "dft", "known_error": "In our tests on 80 compounds of Cu or Ag, HSE06 missed the measured gap by 0.35 eV on average, and was usually too narrow."}, "notes": ["The change that spin–orbit coupling makes to the gap is from HSE06 made self-consistent with it.", "The remaining notes are on the crystal's structure and ground state.", "r²SCAN puts Cu's and Ag's filled d levels too high, so such a compound's gap is typically 0.6 to 1.1 eV too narrow, and can close."], "structure": {"cell": {"a": 5.587, "c": 10.931}, "sites": [["Cu", "4d", 0, 0.5, 0.25], ["Hg", "2a", 0, 0, 0], ["Sn", "2b", 0, 0, 0.5], ["S", "8i", 0.2399, 0.2399, 0.3588]], "relaxed_in": "r²SCAN", "starting_structure": "a calculated one from the Materials Project"}, "values": {"band_gap_eV": 0.69, "gap_type": "direct", "valence_top_at": "Γ", "conduction_bottom_at": "Γ", "least_direct_gap_eV": 0.69, "band_gap_with_spin_orbit_eV": 0.69, "least_direct_gap_with_spin_orbit_eV": 0.69}, "measured": ["The measured optical gap is 0.9 eV, at an unstated temperature, taken here to be of the form with space group I-42m (Bhattacharya et al., Physical Chemistry Chemical Physics, 2022).", "A measured optical gap includes the effect of vibrations, which usually narrow it, by as much as 1 eV in the widest gaps. The exciton's binding lowers it too, and only some calculations include that. It can lie above a calculated one where the gap is indirect or forbidden, or where it is read from a Tauc plot, which depends on the kind of transition that is assumed.", "Measured: band gap 0.83 eV (powder, UV/Vis/NIR diffuse reflectance)."], "ground_state": {"method": "r²SCAN", "program": "dft", "energy_above_hull_meV_per_atom": 6, "band_gap_eV": 0.0, "band_gap_with_spin_orbit_eV": 0.0, "magnetic_order": "none"}, "notes_on_the_results": {"notes": ["The structure was relaxed as a metal's, since r²SCAN leaves it no gap."]}, "run_times": {"this_property": ["HSE06 single point with band energies, 2 runs (8 atoms, 5×5×5 k-mesh): 29 s (bands at 1 k-point) and 51 s (bands at 3 k-points) on 16 vCPUs (AMD EPYC).", "HSE06 single point (8 atoms, 5×5×5 k-mesh): 36 s on 16 vCPUs (AMD EPYC).", "HSE06+SOC single point (8 atoms, 5×5×5 k-mesh): 5.4 min on 16 vCPUs (Intel Xeon).", "HSE06+SOC single point with band energies (8 atoms, 5×5×5 k-mesh, bands at 3 k-points): 3.4 min on 32 vCPUs (Intel Xeon).", "Together these used 3.8 vCPU-hours."]}}